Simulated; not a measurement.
{"formula": "K2La2Ti3O10", "space_group": "I4/mmm", "property": "Seebeck coefficient against doping and temperature", "of": {"carriers": "holes"}, "method": {"name": "Boltzmann equation at a constant relaxation time, on HSE06's bands with spin–orbit coupling, as our own script fitted them to its levels and r²SCAN's", "program": "The DFT code and BoltzTraP2 26.3.1", "known_error": "In our only tests with gaps over 1 eV in r²SCAN, on three oxides and TiCoSb, whose gaps reach 2.2 eV, it fell short of all 14 measured coefficients, typically by a third. Our checks add no k-points between the lines that a note describes, so a value can occasionally be off by several times what they show, above all where many bands cross near an edge, as in a supercell."}, "notes": ["Each mass is that of one parabolic band with as many holes and the same conductivity or Seebeck coefficient.", "While one sign of carrier conducts, the coefficient depends on how the relaxation time changes with energy, and not on its length. The second set of values has scattering in proportion to the density of states, which in doped crystals missed measurements by more, nearly always falling short, and sometimes had the wrong sign.", "Doping only moves the Fermi level in the static crystal's bands, which is crude at 10²¹ per cm³. Phonon drag and polarons are left out, and whether the crystal can be so doped or so heated isn't calculated.", "The remaining notes are on the crystal's structure and ground state.", "The gap in r²SCAN is typically 20 to 30% too narrow, by our tests."], "caution": "Some of these results are doubtful; see the notes after them.", "structure": {"cell": {"a": 3.881, "c": 29.713}, "sites": [["K", "4e", 0, 0, 0.2922], ["La", "4e", 0, 0, 0.4282], ["Ti", "2a", 0, 0, 0], ["Ti", "4e", 0, 0, 0.1408], ["O", "4c", 0, 0.5, 0], ["O", "4e", 0, 0, 0.0645], ["O", "4e", 0, 0, 0.1995], ["O", "8g", 0, 0.5, 0.1275]], "relaxed_in": "r²SCAN", "starting_structure": "a calculated one from the Materials Project"}, "values": {"net_doping_per_cm3": [1e+18, 1e+19, 1e+20, 1e+21], "seebeck_coefficient_microvolt_per_K": {"300 K": [738, 540, 343, 154], "600 K": [804, 606, 408, 210], "900 K": [836, 638, 439, 241]}, "seebeck_coefficient_with_scattering_by_density_of_states_microvolt_per_K": {"300 K": [704, 506, 312, 140], "600 K": [787, 588, 391, 197], "900 K": [820, 622, 423, 226]}, "seebeck_coefficient_by_axis_microvolt_per_K": {"a": {"300 K": [738, 540, 343, 153], "600 K": [804, 606, 407, 210], "900 K": [836, 638, 439, 241]}, "c": {"300 K": [null, null, null, null], "600 K": [null, null, null, null], "900 K": [null, null, null, null]}}, "conductivity_over_relaxation_time_1e18_per_ohm_m_s": {"300 K": [0.0091, 0.091, 0.91, 8.9], "600 K": [0.0086, 0.086, 0.86, 8.5], "900 K": [0.008, 0.08, 0.8, 7.8]}, "conductivity_over_relaxation_time_by_axis_1e18_per_ohm_m_s": {"a": {"300 K": [0.014, 0.14, 1.4, 13], "600 K": [0.013, 0.13, 1.3, 13], "900 K": [0.012, 0.12, 1.2, 12]}, "c": {"300 K": [null, null, null, null], "600 K": [null, null, null, null], "900 K": [null, null, null, null]}}, "fermi_level_below_the_valence_band_top_eV": {"300 K": [-0.16, -0.1, -0.03, 0.04], "600 K": [-0.36, -0.25, -0.13, 0.01], "900 K": [-0.59, -0.41, -0.23, -0.04]}, "conductivity_mass_in_electron_masses": {"300 K": [3.1, 3.1, 3.1, 3.2], "600 K": [3.3, 3.3, 3.3, 3.3], "900 K": [3.5, 3.5, 3.5, 3.6]}, "seebeck_mass_in_electron_masses": {"300 K": [6.7, 6.7, 6.6, 6.3], "600 K": [5.5, 5.5, 5.5, 5.2], "900 K": [4.7, 4.7, 4.7, 4.5]}, "highest_power_factor_over_relaxation_time_1e10_W_per_m_K2_s": {"300 K": 21, "600 K": 38, "900 K": 45}, "doping_at_that_power_factor_per_cm3": {"300 K": 9e+20, "600 K": 1e+21, "900 K": 1e+21}, "seebeck_coefficient_at_that_power_factor_microvolt_per_K": {"300 K": 160, "600 K": 210, "900 K": 241}, "gap_of_these_bands_eV": 3.57}, "ground_state": {"method": "r²SCAN", "program": "dft", "energy_above_hull_meV_per_atom": 0, "magnetic_order": "none"}, "notes_on_the_results": {"notes": ["The bands are r²SCAN's, corrected by a fit to HSE06's own levels at 36 k-points. Near the edges the fit misses a point that is left out of it by about 4 meV, on average.", "The bands have a gap of 3.57 eV, against a gap of 2.51 eV in r²SCAN with spin–orbit coupling. HSE06 places f bands only roughly, so these results would be unreliable if the narrow f bands of La lay near a band edge, which this calculation doesn't tell.", "The sums count the calculated bands' states within 1.2 eV of the band edges, with BoltzTraP2's limit on the Fermi function's argument (fd._FD_XMAX) set to 60. For the second set, our script finds the mean squared velocity at each energy in bins of 0.005 meV, on up to eight randomly shifted k-meshes.", "BoltzTraP2 interpolated the bands from 469 k-points that symmetry leaves distinct, and misses further points near the edges by about 1 meV. The crystal's lattice planes lie up to 14.9 Å apart, so each k-point near a band edge was put on a line of 16 across the zone, at right angles to those planes. As a check, the sums were repeated with lines of half as many, and with a Fourier series that is smoother from one line to the next, each time with other random shifts. That changes the given tables of Seebeck coefficients and conductivities by 3% or less, with a coefficient's size taken as at least 86 μV/K and at most 500. The values along an axis are null wherever it conducts under 2% as well as the best, since the fit's errors of a few meV can exceed the bands' own dispersion along it.", "The values without an axis are for grains of all orientations side by side. It can conduct under 5% as well along c as it does at best, so the coefficient there is of little use.", "The highest power factor is sought among the dopings of 10¹⁷ to 10²¹ per cm³ that give the coefficient the carriers' own sign, and leave the Fermi level within 0.5 eV of the gap. At 600 and 900 K it is still rising at one of those limits."]}, "run_times": {"this_property": ["r²SCAN+SOC single point with band energies, 4 runs (17 atoms, 49 k-points): from 14 s (bands at 30 k-points) to 27 s (bands at 105 k-points) on 16 vCPUs (AMD EPYC), summing to 75 s.", "Gaussian-process model of a hybrid's correction to the bands, 3 runs: 1 s each on 4 vCPUs (AMD EPYC), summing to 3 s.", "HSE06+SOC single point with band energies, 3 runs (17 atoms, 25 k-points, light settings): from 86 s (bands at 12 k-points) to 2.2 min (bands at 9 k-points) on 16 vCPUs, summing to 5.3 min.", "r²SCAN+SOC single point with band energies, 4 runs (17 atoms, 49 k-points): from 26 s to 37 s (both of those: bands at 83 k-points) on 16 vCPUs (Intel Xeon), summing to 2.0 min.", "BoltzTraP2, band interpolation and Boltzmann transport, 3 runs (17 atoms, 16 bands): from 13 s (257 irreducible k-points) to 23 s (469 irreducible k-points) on 4 vCPUs (AMD EPYC), summing to 55 s.", "Together these used 2.3 vCPU-hours."]}}